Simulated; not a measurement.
{"title": "A matched pair for the selective deposition of Mo: MoCl₅, with SiMe₃(NMe₂) as the inhibitor, on NH-covered TaN and on SiO₂", "precursor": "MoCl₅ [molybdenum pentachloride]", "inhibitor": "SiMe₃(NMe₂) [(dimethylamino)trimethylsilane]", "co-reactant": "H₂ [hydrogen]", "series": ["Selective deposition: MoCl₅ [molybdenum pentachloride], after SiMe₃(NMe₂) [(dimethylamino)trimethylsilane], on two surfaces. The first is each member in turn, and the second is amorphous SiO₂ with 4.1 OH per nm²"], "method": "Plane-wave PAW DFT, on periodic slabs. Learned potentials quenched any glass and proposed the poses and paths, and r²SCAN+rVV10 refined the lowest, so it gives the structures, bond lengths and charges. The other functionals' energies are single points on those structures, with hybrids only where the slab has a gap. A lower pose or path may exist, and only a few sorts of first reaction were searched. On a layer those were up to three sorts at what is left of the surface, and one attack on the inhibitor.", "known_errors": "Such calculations failed our test of whether they predict a measured selectivity. A kinetic rule, which we fixed beforehand, turned their energies into a call of growth on one surface, on the other, or with no selectivity. It was right for 22 of 50 published cases (44%), where always saying “no selectivity” is right for 25. Of the 25 selective cases it got 6 and had 3 backwards, and it called 9 of the other 25 selective. Where all the functionals agreed it was right for 19 of 38. On 24 further cases it got 11, as does that same guess. This tests the slabs, the energies and that rule together, and says nothing of any one energy's accuracy. The simpler comparisons of rates that are given here weren't tested themselves, and neither they nor the methods' agreement should be read as a forecast of whether or where a film grows. Each surface is one small, ideal patch, which is taken to stay as it is. A rate is that of the most reactive site that was found, however scarce, so a face with few such sites can seem as reactive as one with many. Steps, grain boundaries, dirt, later reactions, the precursor's decomposition in the gas and the growth of nuclei are left out, so a ratio of first steps' rates isn't a film's selectivity. This method's transition states missed our check against measurements: r²SCAN+rVV10 put 18 of 19, mostly of small molecules on silicon and metals, lower against the gas than experiments do, and was off by 0.38 eV on average (76% of their mean size, or 3.7 decades in a rate at 250 °C), and rev-vdW-DF2 by 0.30 eV (59%). A second check judged r²SCAN+rVV10's mean errors by pass marks that we fixed beforehand. Its measurements are mostly of small molecules, and its desorptions mostly of weakly bound ones, near 200 K. The 55 free-energy barriers to desorption from metals were 22% off, mostly too high, which passes, but is no better than guessing one value for all (rev-vdW-DF2 was 30% off, mostly too low, and misses). Without Au and Ag r²SCAN+rVV10's error is 32%, which would miss. The 31 on bare oxides and graphite were 18% off, which passes (rev-vdW-DF2 was 29% off, and misses). The 20 prefactors of desorption were 1.5 decades off, mostly too high, which only just passes, but is no better than guessing one value for all. The 16 free-energy barriers to a first reaction on metals were 26% off, mostly too low, which misses (rev-vdW-DF2 was 26% off, mostly too low, and misses). The 14 free-energy barriers to a layer's decomposition on metals were 51% off, mostly too high, which misses, and is no better than guessing one value for all (rev-vdW-DF2 was 50% off, and misses). The worst was four times too high, in a perfect layer that left its fragments no free site, and 3 more layers gave no value. The 10 chances that a precursor reacts at a collision were 4.2 decades off, too high in 8, which misses, and is no better than guessing one value for all (rev-vdW-DF2 was 4.0 decades off, too high in 8, and misses). About half of those references are our estimates from the dose that saturates a face, whereas the calculation is for its best site. The 12 chances that H₂ or CH₄ reacts at a collision with a metal were 1.6 decades off, too high in 12, which passes (rev-vdW-DF2 was 1.0 decades off, too high in 10, and passes). The 43 full layers' densities were 27% off, which misses. On metals the outcome was right for 42 of 43 molecules that react on heating, and 18 of 27 that leave whole, which misses. Another 5 of its slowest cases hadn't ended. No rate was checked for a precursor of Mo, Ru or Hf, on a native oxide, or for any precursor on a layer. The SiO₂ slab isn't in its lowest form. The values here count from the slab as it was prepared, unless they say otherwise.", "definitions": "Energies are electronic ones, in eV, with no zero-point term. A binding energy, a top and a reaction energy count from the surface and the molecule apart, and are negative where they lie lower. A reaction's top is its highest saddle, or what stands in for one, and its products may lie higher still. Its barrier is that top above the whole molecule's bound state, as it's given. No barrier was searched between that state and the gas or a path's start, so the desorption barrier is taken as the binding's size. A reaction's values are those of the site where its path was followed, and its product may lie lower at another. A table of the fastest reaction's rates takes each method's own fastest at each temperature. But on a layer each reaction's way in from the gas was followed too, and gives the top where it's the harder step. A layer's loss counts from the intact layer, with any co-reactant apart. It's that of one of the better-held molecules, so a weaker one may go sooner, and the last ones later. A method that has no value for it is given r²SCAN+rVV10's in the fates. Those and the uptakes are a freshly dosed layer's, before any co-reactant. A star marks what is bound to the surface, and ·H a molecule or ligand that has taken up a hydrogen.", "rates": {"about": "Rates are by transition-state theory, from each named method's energies on r²SCAN+rVV10's structures, with a value for each temperature. The spread is the range of the methods' logarithms. rev-vdW-DF2 and optB88-vdW are close kin, so their agreement shows little. Gases are ideal, with their translation, rigid rotation, symmetry number and spin. Calculated vibrations are r²SCAN+rVV10's harmonic ones, of the whole molecule and of the surface's light atoms that it engages. A small imaginary one counts as real, and any under 50 cm⁻¹ is raised to that. Vibrations from the clean face are r²SCAN+rVV10's harmonic ones for the same sort of state without the inhibitor, so they leave out any entropy that crowding takes. Estimated vibrations come from a rule of ours, which turns a gas's rigid motions into soft vibrations and is fitted to calculated ones, so their prefactors are only typical ones. On 919 calculated states, most of them outside that fit, it misses the free energy's thermal part by 12% on average (about 13-fold in a rate at 280 °C), and by far more with bulky ligands, so it's shifted to match a like calculated state where there is one. Every site is taken to cover 0.2 nm², to match the calculated one, to ignore its neighbours and to trap each molecule that strikes it while it's empty. Desorption follows from that by detailed balance. “At once” marks a constant over kT/h, about 10¹³ s⁻¹, where this theory fails and no spread is given. A reaction's rate is how fast an unreacted site is converted for good, if that were its only reaction. A product can fall back until its by-product leaves, or until a further step uses it up, which is assumed to take a second. Only the time that a site spends unreacted is counted, so a rate can exceed that step's. A layer's group that leaves as a molecule counts as lost only once it's in the gas. The rate includes the wait for a molecule, so it can't exceed the collisions, and methods that all reach that limit may still differ on the barrier. Tunnelling, other conformers and a weakly bound molecule's free gliding are left out, so the spread isn't the whole error. These are single steps on an ideal face, and not rates of growth.", "celsius": [250, 400, 550], "pressures_Pa": {"precursor": 10, "inhibitor": 100, "co-reactant": 100}}, "surfaces": {"NH-covered TaN": {"is": "θ-TaN(0001), with a full layer of NH in the places of the next N", "note": "θ-TaN has the structure of WC, and isn't the usual hexagonal phase, ε. Barrier films are mostly cubic or amorphous. The full, ordered layer is an idealised ending.", "work_function_eV": {"r²SCAN+rVV10": 2.92}}, "SiO₂": {"is": "amorphous SiO₂ with 4.1 OH per nm²", "note": "This is one patch of 1.5 nm² of one glass, whose sites differ from each other and from other patches'. It has strained small rings, and hollows about 5 Å deep.", "slab's_band_edges_from_the_vacuum_eV": {"r²SCAN+rVV10": {"highest_filled": -8.15, "lowest_empty": -1.93}, "HSE06-D3(BJ)": {"highest_filled": -9.09, "lowest_empty": -1.75}}}}, "precursor_on_the_clean_surfaces": {"NH-covered TaN": {"cell": "0.89 nm², 108 atoms before the gas, 3×3 k-points and 510 eV", "doubts": ["Some of these results are doubtful; see the notes after them."], "whole_molecule": {"held_by": "its charge, as an ion, with 4 hydrogen bonds between its Cl and the face's H", "shortest_distances_Å": {"its Cl to the face's H": 2.45}, "its_most_stretched_bond": "Mo–Cl, by 4%", "bader_charge_of_the_bound_molecule_e": -0.82, "binding_energy_eV": {"r²SCAN+rVV10": -2.15, "rev-vdW-DF2": -1.48, "optB88-vdW": -1.69, "spread": "0.67 eV (31%)"}, "vibrations": "calculated", "desorption": {"log10_prefactor_per_second_at_400_C": 16.6, "log10_rate_constant_per_second": {"r²SCAN+rVV10": [-2.7, 1.6, 4.3], "rev-vdW-DF2": [3.7, 6.6, 8.4], "optB88-vdW": [1.6, 5.0, 7.1], "spread": [6.4, 5.0, 4.1]}}}, "fastest_reaction_by_r²SCAN+rVV10_at_400_C": {"equation": "N–H* + MoCl₅ → N–MoCl₄* + HCl", "doubts": ["Some of these results are doubtful; see the notes after them."], "sort": "exchange of its Cl with the face's N–H", "lengths_at_its_top_Å": {"N–H, parting": 1.69, "H–Cl, forming": 1.37, "Mo–N, forming": 2.06}, "barrier_eV": {"r²SCAN+rVV10": 1.74, "rev-vdW-DF2": 1.5, "optB88-vdW": 1.6, "spread": "0.24 eV (14%)"}, "top_eV": {"r²SCAN+rVV10": -0.4, "rev-vdW-DF2": 0.03, "optB88-vdW": -0.09, "spread": "0.43 eV (108%)"}, "reaction_energy_with_the_by_product_in_the_gas_eV": {"r²SCAN+rVV10": -2.16, "rev-vdW-DF2": -1.69, "optB88-vdW": -1.81, "spread": "0.47 eV (22%)"}, "vibrations": "calculated", "log10_prefactor_per_second_at_400_C": 11.8, "notes_on_the_results": {"doubts": ["An approximate top stands in for its transition state, so its rate is rough.", "Its saddle is DFT's version of a proposed path's top, and wasn't joined to the reactants and the product, so a higher one may lie on the way."]}}, "note_on_the_rates": "They take the molecule to wait as the bound ion, whose coverage isn't known. An empty site's rate, which is an upper limit, has a log10 of 2.2 at 400 °C in r²SCAN+rVV10.", "notes_on_the_results": {"doubts": ["In r²SCAN+rVV10 the sizes of the face's moments grow by 2 μB in all under the bound molecule, and the binding includes that change.", "The bound molecule is an ion, with a Bader charge of -0.8 e and no bond to the face. Its periodic images repel it, so a lone one would bind more strongly."]}}, "SiO₂": {"cell": "1.45 nm², 101 atoms before the gas, 1×1 k-points and 540 eV", "whole_molecule": {"held_by": "1 bond between its Mo and the face's O and 1 hydrogen bond between its Cl and the face's H", "shortest_distances_Å": {"its Mo to the face's O": 2.28, "its Cl to the face's H": 2.11}, "bader_charge_of_the_bound_molecule_e": -0.04, "binding_energy_eV": {"r²SCAN+rVV10": -1.08, "rev-vdW-DF2": -0.9, "optB88-vdW": -1.18, "HSE06-D3(BJ)": -1.15, "spread": "0.28 eV (26%)"}, "vibrations": "calculated", "desorption": {"log10_prefactor_per_second_at_400_C": 17.6, "log10_rate_constant_per_second": {"r²SCAN+rVV10": [8.3, 10.4, 11.7], "rev-vdW-DF2": [10.0, 11.7, 12.8], "optB88-vdW": [7.4, 9.7, 11.1], "HSE06-D3(BJ)": [7.6, 9.9, 11.3], "spread": [2.6, 2.0, 1.7]}}}, "fastest_reaction_by_r²SCAN+rVV10_at_400_C": {"equation": "O–H* + MoCl₅ → O–MoCl₄* + HCl", "doubts": ["Some of these results are doubtful; see the notes after them."], "sort": "exchange of its Cl with the face's O–H", "lengths_at_its_top_Å": {"O–H, parting": 1.83, "H–Cl, forming": 1.31, "Mo–O, forming": 1.96}, "barrier_eV": {"r²SCAN+rVV10": 0.66, "rev-vdW-DF2": 0.6, "optB88-vdW": 0.56, "HSE06-D3(BJ)": 0.64, "spread": "0.10 eV (15%)"}, "top_eV": {"r²SCAN+rVV10": -0.41, "rev-vdW-DF2": -0.31, "optB88-vdW": -0.62, "HSE06-D3(BJ)": -0.51, "spread": "0.31 eV (76%)"}, "reaction_energy_with_the_by_product_in_the_gas_eV": {"r²SCAN+rVV10": -0.2, "rev-vdW-DF2": -0.15, "optB88-vdW": -0.4, "HSE06-D3(BJ)": -0.35, "spread": "0.25 eV (125%)"}, "the_same_with_the_product_settled_to_a_lower_form_which_the_rates_do_not_use_eV": {"r²SCAN+rVV10": -0.67, "rev-vdW-DF2": -0.5, "optB88-vdW": -0.65, "HSE06-D3(BJ)": -0.72, "spread": "0.22 eV (33%)"}, "desorption_barrier_of_the_by_product_eV": {"r²SCAN+rVV10": 0.34, "rev-vdW-DF2": 0.31, "optB88-vdW": 0.4, "HSE06-D3(BJ)": 0.37, "spread": "0.09 eV (26%)"}, "vibrations": "calculated", "log10_prefactor_per_second_at_400_C": 13.3, "notes_on_the_results": {"doubts": ["Another proposed path, which might be lower, came to nothing in DFT."]}}, "other_reactions": [{"equation": "MoCl₅ → MoCl₄* + Cl*", "no_result": "DFT followed it, but its top, its product or its rate was unsound, so its values are left out. As calculated it wasn't clearly faster than those that are given, though it might be."}]}}, "inhibitor_on_the_clean_surfaces": {"NH-covered TaN": {"cell": "0.89 nm², 108 atoms before the gas, 3×3 k-points and 510 eV", "doubts": ["Some of these results are doubtful; see the notes after them."], "whole_molecule": {"held_by": "1 hydrogen bond between its N and the face's H", "shortest_distances_Å": {"its N to the face's H": 2.22}, "bader_charge_of_the_bound_molecule_e": 0.01, "binding_energy_eV": {"r²SCAN+rVV10": -0.67, "rev-vdW-DF2": -0.58, "optB88-vdW": -0.77, "spread": "0.19 eV (28%)"}, "vibrations": "calculated", "desorption": {"log10_prefactor_per_second_at_400_C": 17.2, "log10_rate_constant_per_second": {"r²SCAN+rVV10": [12.0, 13.1, "at once"], "rev-vdW-DF2": [12.9, "at once", "at once"], "optB88-vdW": [11.0, 12.4, "at once"], "spread": [1.9, null, null]}}}, "fastest_reaction_by_r²SCAN+rVV10_at_400_C": {"equation": "N–H* + SiMe₃(NMe₂) → N–SiMe₃* + HNMe₂", "sort": "exchange of its NMe₂ with the face's N–H", "lengths_at_its_top_Å": {"N–H, parting": 2.73, "H–N, forming": 1.02, "Si–N, forming": 1.94}, "barrier_eV": {"r²SCAN+rVV10": 2.78, "rev-vdW-DF2": 2.84, "optB88-vdW": 2.88, "spread": "0.10 eV (4%)"}, "top_eV": {"r²SCAN+rVV10": 2.1, "rev-vdW-DF2": 2.26, "optB88-vdW": 2.11, "spread": "0.16 eV (8%)"}, "reaction_energy_with_the_by_product_in_the_gas_eV": {"r²SCAN+rVV10": -0.33, "rev-vdW-DF2": -0.2, "optB88-vdW": -0.29, "spread": "0.13 eV (39%)"}, "desorption_barrier_of_the_by_product_eV": {"r²SCAN+rVV10": 0.46, "rev-vdW-DF2": 0.4, "optB88-vdW": 0.52, "spread": "0.12 eV (26%)"}, "vibrations": "calculated", "log10_prefactor_per_second_at_400_C": 9.5}, "log10_rate_of_the_fastest_reaction_per_site_per_second": {"r²SCAN+rVV10": [-24.6, -19.7, -16.5], "rev-vdW-DF2": [-26.1, -20.9, -17.5], "optB88-vdW": [-24.6, -19.7, -16.6], "spread": [1.5, 1.2, 1.0]}, "notes_on_the_results": {"doubts": ["The single point of the bound molecule has a force of 0.10 eV/Å, where the run that made its structure had 0.01. That run had no spin, and the single point has moments."]}}, "SiO₂": {"cell": "1.45 nm², 101 atoms before the gas, 1×1 k-points and 540 eV", "whole_molecule": {"held_by": "1 hydrogen bond between its N and the face's H", "shortest_distances_Å": {"its N to the face's H": 1.61}, "its_most_stretched_bond": "Si–N, by 3%", "bader_charge_of_the_bound_molecule_e": 0.12, "binding_energy_eV": {"r²SCAN+rVV10": -1.08, "rev-vdW-DF2": -1.06, "optB88-vdW": -1.3, "HSE06-D3(BJ)": -1.18, "ωB97M-V": -1.06, "spread": "0.24 eV (22%)"}, "vibrations": "calculated", "desorption": {"log10_prefactor_per_second_at_400_C": 18.2, "log10_rate_constant_per_second": {"r²SCAN+rVV10": [8.8, 10.9, 12.2], "rev-vdW-DF2": [9.0, 11.1, 12.4], "optB88-vdW": [6.7, 9.3, 10.9], "HSE06-D3(BJ)": [7.9, 10.2, 11.7], "ωB97M-V": [9.1, 11.1, 12.4], "spread": [2.4, 1.8, 1.5]}}}, "fastest_reaction_by_r²SCAN+rVV10_at_400_C": {"equation": "O–H* + SiMe₃(NMe₂) → O–SiMe₃* + HNMe₂", "doubts": ["Some of these results are doubtful; see the notes after them."], "sort": "exchange of its NMe₂ with the face's O–H", "lengths_at_its_top_Å": {"O–H, parting": 2.16, "H–N, forming": 1.02, "Si–O, forming": 1.93}, "barrier_eV": {"r²SCAN+rVV10": 0.45, "rev-vdW-DF2": 0.48, "optB88-vdW": 0.43, "HSE06-D3(BJ)": 0.54, "ωB97M-V": 0.38, "spread": "0.16 eV (36%)"}, "top_eV": {"r²SCAN+rVV10": -0.64, "rev-vdW-DF2": -0.59, "optB88-vdW": -0.87, "HSE06-D3(BJ)": -0.64, "ωB97M-V": -0.68, "spread": "0.28 eV (44%)"}, "reaction_energy_with_the_by_product_in_the_gas_eV": {"r²SCAN+rVV10": -0.99, "rev-vdW-DF2": -0.92, "optB88-vdW": -1.02, "HSE06-D3(BJ)": -1.01, "ωB97M-V": -1.0, "spread": "0.10 eV (10%)"}, "desorption_barrier_of_the_by_product_eV": {"r²SCAN+rVV10": 0.51, "rev-vdW-DF2": 0.47, "optB88-vdW": 0.66, "HSE06-D3(BJ)": 0.54, "ωB97M-V": 0.54, "spread": "0.19 eV (37%)"}, "vibrations": "calculated", "log10_prefactor_per_second_at_400_C": 12.1, "notes_on_the_results": {"doubts": ["An approximate top stands in for its transition state, so its rate is rough.", "Its top is a saddle that a separate search of ours found, and wasn't converged again here."]}}, "log10_rate_of_the_fastest_reaction_per_site_per_second": {"r²SCAN+rVV10": [3.3, 2.4, 1.7], "rev-vdW-DF2": [2.8, 2.0, 1.4], "optB88-vdW": [5.1, 4.1, 3.2], "HSE06-D3(BJ)": [3.3, 2.3, 1.7], "ωB97M-V": [3.7, 2.6, 2.0], "spread": [2.3, 2.1, 1.8]}}}, "inhibitor_layers": {"NH-covered TaN": {"no_layer": "No layer was built, since by r²SCAN+rVV10 the whole molecule leaves within a second even at 100 °C, and no reaction that was found would leave a lasting product within an hour at 1 kPa and up to 400 °C."}, "SiO₂": {"form": "a layer of SiC₃H₉ from SiMe₃(NMe₂), held by Si–O bonds, in place of some of the face's H (SiMe₃(NMe₂) + H* → SiC₃H₉* + C₂H₇N)", "molecules_in_the_cell": 4, "molecules_per_nm2": 2.8, "height_Å": 3.1, "bonds_to_the_face": {"Si–O": {"for_each_molecule": 1.0, "mean_Å": 1.67}}, "share_of_the_face_hidden_from_above": 0.79, "widest_opening_from_above_Å": 3.2, "widest_opening_with_one_missing_Å": 5.1, "face's_protons_left_in_the_cell": {"O–H": 2}, "energy_of_adding_the_first_eV": {"r²SCAN+rVV10": -1.06, "rev-vdW-DF2": -0.97, "optB88-vdW": -1.11, "HSE06-D3(BJ)": -1.12, "ωB97M-V": -1.06, "spread": "0.15 eV (14%)"}, "loss_by_heat": {"equation": "C₃H₉OSi* + H* → C₃H₁₀OSi", "doubts": ["Some of these results are doubtful; see the notes after them."], "top_eV": {"r²SCAN+rVV10": 1.49, "rev-vdW-DF2": 1.39, "optB88-vdW": 1.46, "HSE06-D3(BJ)": 1.59, "ωB97M-V": 1.52, "spread": "0.20 eV (13%)"}, "reaction_energy_with_the_by_product_in_the_gas_eV": {"r²SCAN+rVV10": 2.16, "rev-vdW-DF2": 1.95, "optB88-vdW": 2.21, "HSE06-D3(BJ)": 2.31, "ωB97M-V": 2.17, "spread": "0.36 eV (17%)"}, "vibrations": "calculated and estimated", "log10_rate_per_molecule_per_second": {"r²SCAN+rVV10": [-1.4, 2.0, 4.1], "rev-vdW-DF2": [-0.4, 2.7, 4.7], "optB88-vdW": [-1.5, 2.2, 4.3], "HSE06-D3(BJ)": [-2.5, 1.3, 3.5], "ωB97M-V": [-1.7, 1.8, 3.9], "spread": [2.1, 1.4, 1.2]}, "notes_on_the_results": {"doubts": ["Its top has no imaginary vibration among the atoms that were moved, so it's very flat, or needs more of the face to move.", "A path with a saddle 0.28 eV lower was passed over, for its poorer product or its other stages.", "The step C₃H₉OSi* + H* → C₃H₁₀OSi uses up a cell's 2 remaining acidic H, so by itself it can take at most 2 of its 4 molecules, and only thins the layer.", "The layer is crowded, in that its weakest molecule gains 0.4 eV less than a lone one in r²SCAN+rVV10. Any one molecule's loss can relieve that, so a fast loss may only thin the layer."]}}, "loss_by_H₂": {"equation": "C₃H₉Si* + H₂ → C₃H₁₀Si + H*", "doubts": ["Some of these results are doubtful; see the notes after them."], "top_eV": {"r²SCAN+rVV10": 2.46, "rev-vdW-DF2": 2.38, "optB88-vdW": 2.44, "HSE06-D3(BJ)": 2.45, "ωB97M-V": 2.59, "spread": "0.21 eV (9%)"}, "reaction_energy_with_the_by_product_in_the_gas_eV": {"rev-vdW-DF2": 1.13, "optB88-vdW": 1.4, "HSE06-D3(BJ)": 1.21, "ωB97M-V": 1.29}, "vibrations": "calculated", "log10_rate_per_molecule_per_second": {"rev-vdW-DF2": [-19.4, -14.2, -10.9], "optB88-vdW": [-20.0, -14.7, -11.3], "HSE06-D3(BJ)": [-14.7, -11.3], "ωB97M-V": [-21.4, -15.8, -12.2]}, "notes_on_the_results": {"doubts": ["The layer is crowded, in that its weakest molecule gains 0.4 eV less than a lone one in r²SCAN+rVV10. Any one molecule's loss can relieve that, so a fast loss may only thin the layer."]}}}}, "precursor_on_a_full_layer": {"SiO₂": {"note": "These take the layer as given, though r²SCAN+rVV10 doesn't show it to stay at 400 or 550 °C.", "cell": "1.45 nm², with 149 atoms in the slab and its layer, 1×1 k-points and a cutoff of 540 eV", "not_searched": ["The clean face's reaction MoCl₅ → MoCl₄* + Cl* wasn't searched here."], "whole_molecule": {"held_by": "no bond or hydrogen bond, going by distances", "shortest_distances_Å": {"its Cl to an inhibitor's H": 2.87}, "height_of_its_Mo_above_the_undisturbed_layer's_highest_heavy_atom_Å": 1.3, "bader_charge_of_the_bound_molecule_e": -0.01, "binding_energy_eV": {"r²SCAN+rVV10": -0.56, "rev-vdW-DF2": -0.51, "optB88-vdW": -0.76, "HSE06-D3(BJ)": -0.73, "spread": "0.25 eV (45%)"}, "vibrations": "estimated", "desorption": {"log10_rate_constant_per_second": {"r²SCAN+rVV10": [12.5, "at once", "at once"], "rev-vdW-DF2": [13.0, "at once", "at once"], "optB88-vdW": [10.6, 12.0, 12.8], "HSE06-D3(BJ)": [10.9, 12.2, 12.9], "spread": [2.4, null, null]}}}, "fastest_reaction_by_r²SCAN+rVV10_at_400_C": {"equation": "O–[C₃H₉Si]* + MoCl₅ → O–MoCl₄* + [C₃H₉Si]Cl, where the inhibitor's group is in square brackets", "sort": "an attack across the Si–O bond that anchors the inhibitor", "lengths_at_its_top_Å": {"Si–O, parting": 2.84, "Si–Cl, forming": 3.61, "Mo–O, forming": 1.97}, "barrier_eV": {"r²SCAN+rVV10": 1.67, "rev-vdW-DF2": 1.73, "optB88-vdW": 1.61, "HSE06-D3(BJ)": 1.74, "spread": "0.13 eV (8%)"}, "top_eV": {"r²SCAN+rVV10": 1.11, "rev-vdW-DF2": 1.22, "optB88-vdW": 0.86, "HSE06-D3(BJ)": 1.01, "spread": "0.36 eV (32%)"}, "reaction_energy_with_the_by_product_in_the_gas_eV": {"r²SCAN+rVV10": 0.11, "rev-vdW-DF2": 0.23, "optB88-vdW": 0.24, "HSE06-D3(BJ)": 0.0, "spread": "0.24 eV (218%)"}, "desorption_barrier_of_the_by_product_eV": {"r²SCAN+rVV10": 0.28, "rev-vdW-DF2": 0.19, "optB88-vdW": 0.57, "HSE06-D3(BJ)": 0.31, "spread": "0.38 eV (136%)"}, "vibrations": "estimated", "log10_prefactor_per_second_at_400_C": 12.2}, "log10_rate_of_the_fastest_reaction_per_site_per_second": {"r²SCAN+rVV10": [-12.0, -9.5, -7.8], "rev-vdW-DF2": [-13.1, -10.3, -8.5], "optB88-vdW": [-9.6, -7.6, -6.3], "HSE06-D3(BJ)": [-11.1, -8.7, -7.2], "spread": [3.5, 2.7, 2.2]}, "other_reactions": [{"equation": "O–H* + MoCl₅ → O–MoCl₄* + HCl", "doubts": ["Some of these results are doubtful; see the notes after them."], "r²SCAN+rVV10": {"top_eV": 1.68, "reaction_energy_with_the_by_product_in_the_gas_eV": 0.57}, "notes_on_the_results": {"doubts": ["Its saddle wasn't followed down to the reactants and the products."]}}]}}, "precursor_on_a_layer_with_one_molecule_missing": {"SiO₂": {"note": "These take the layer as given, though r²SCAN+rVV10 doesn't show it to stay at 400 or 550 °C.", "cell": "1.45 nm², with 137 atoms in the slab and its layer, 1×1 k-points and a cutoff of 540 eV", "not_searched": ["The clean face's reaction MoCl₅ → MoCl₄* + Cl* wasn't searched here."], "whole_molecule": {"held_by": "no bond or hydrogen bond, going by distances", "shortest_distances_Å": {"its Cl to the face's Si": 3.53}, "height_of_its_Mo_above_the_undisturbed_layer's_highest_heavy_atom_Å": 0.4, "bader_charge_of_the_bound_molecule_e": 0.0, "binding_energy_eV": {"r²SCAN+rVV10": -0.66, "rev-vdW-DF2": -0.58, "optB88-vdW": -0.86, "HSE06-D3(BJ)": -0.81, "spread": "0.28 eV (42%)"}, "vibrations": "estimated", "desorption": {"log10_prefactor_per_second_at_400_C": 16.5, "log10_rate_constant_per_second": {"r²SCAN+rVV10": [11.6, 12.7, "at once"], "rev-vdW-DF2": [12.4, "at once", "at once"], "optB88-vdW": [9.6, 11.2, 12.2], "HSE06-D3(BJ)": [10.1, 11.6, 12.5], "spread": [2.8, null, null]}}}, "fastest_reaction_by_r²SCAN+rVV10_at_400_C": {"equation": "O–H* + MoCl₅ → O–MoCl₄* + HCl", "sort": "exchange of its Cl with the face's O–H", "lengths_at_its_top_Å": {"O–H, parting": 1.31, "H–Cl, forming": 1.47, "Mo–O, forming": 1.99}, "barrier_eV": {"r²SCAN+rVV10": 0.84, "rev-vdW-DF2": 0.98, "optB88-vdW": 0.98, "HSE06-D3(BJ)": 1.0, "spread": "0.16 eV (19%)"}, "top_eV": {"r²SCAN+rVV10": 0.18, "rev-vdW-DF2": 0.41, "optB88-vdW": 0.12, "HSE06-D3(BJ)": 0.19, "spread": "0.29 eV (161%)"}, "reaction_energy_with_the_by_product_in_the_gas_eV": {"r²SCAN+rVV10": 0.12, "rev-vdW-DF2": 0.32, "optB88-vdW": 0.11, "HSE06-D3(BJ)": 0.03, "spread": "0.29 eV (242%)"}, "vibrations": "calculated and from the clean face and estimated", "log10_prefactor_per_second_at_400_C": 12.1, "notes_on_the_results": {"doubts": ["In DFT its products didn't keep the equation's bonds while they lay together on the surface, so only their energy apart is given."]}}, "log10_rate_of_the_fastest_reaction_per_site_per_second": {"r²SCAN+rVV10": [-2.1, -1.8, -1.5], "rev-vdW-DF2": [-4.3, -3.5, -3.0], "optB88-vdW": [-1.5, -1.3, -1.2], "HSE06-D3(BJ)": [-2.2, -1.9, -1.6], "spread": [2.8, 2.2, 1.8]}, "other_reactions": [{"equation": "O–[C₃H₉Si]* + MoCl₅ → O–MoCl₄* + [C₃H₉Si]Cl, where the inhibitor's group is in square brackets", "doubts": ["Some of these results are doubtful; see the notes after them."], "r²SCAN+rVV10": {"top_eV": 1.19, "reaction_energy_with_the_by_product_in_the_gas_eV": -0.05}, "notes_on_the_results": {"doubts": ["Its saddle wasn't followed down to the reactants and the products."]}}]}}, "comparison": {"about": "These are calculated steps on ideal slabs, and no forecast of whether or where a film grows, even where the methods agree. A rule that we built on such steps called 22 of 50 published cases of selective deposition rightly (44%), where always saying “no selectivity” gets 25. What follows comes from the same states as the rates above. The precursor's uptake is how often an empty site gains it for at least a second. Where the bound molecule stays that long, every collision is assumed to count, less any that a calculated saddle before that state turns back. Otherwise it's the collisions times the chance of its likeliest reaction that leaves its central atom there. It has a range where a product can fall back or carry that atom off, or where the whole molecule, if it ignored its neighbours, would fill most sites but leaves within a second, as the further step that uses that state up takes a second or no time. Where r²SCAN+rVV10 has a by-product leave within that second, its calculated exit is the further step, and gives no range. By our own criterion the inhibitor stays where a lone molecule takes the layer's form within 100 s at 100 Pa, and then can't return to the gas within a second. A form that loses an H to a metal, or an acidic one to a bare metallic nitride's N or a metal's adsorbed O (whose hop to the metal is assumed), stays instead unless it's over 0.2 eV uphill in free energy, with that H adsorbed or gone as H₂ at 0.1 Pa, and always where we lack the H's energy. The layer is then taken to be complete, unless heat removes one of its molecules, or takes one over the top of a scission on a metal (other than a β hydrogen's), within a second, which may only thin it, and the precursor then has no rate. Nor has it where a form that wouldn't last crosses such a top, or loses one of two fragments other than H, sooner than it returns to the gas. Otherwise, where no form stays the surface is taken to be clean, though a few molecules may still break there, and where only another form does, whose layer wasn't calculated, the precursor has no rate. A layer is full by our own cut-off on what a further molecule gains, and a missing molecule's site is as it was before the inhibitor came. Further bonds, cross-links and reactions of a molecule's leftover ligands are left out, and only a few sorts of loss were searched. A form that has given off a by-product is assumed not to return, though on a hydroxylated oxide it might, by taking a neighbouring OH's proton.", "the_inhibitor's_fate": {"NH-covered TaN": {"r²SCAN+rVV10": ["reacts too slowly to stay", "reacts too slowly to stay", "reacts too slowly to stay"], "rev-vdW-DF2": ["reacts too slowly to stay", "reacts too slowly to stay", "reacts too slowly to stay"], "optB88-vdW": ["reacts too slowly to stay", "reacts too slowly to stay", "reacts too slowly to stay"]}, "SiO₂": {"r²SCAN+rVV10": ["stays", "is thinned by heat", "is thinned by heat"], "rev-vdW-DF2": ["stays", "is thinned by heat", "is thinned by heat"], "optB88-vdW": ["stays", "is thinned by heat", "is thinned by heat"], "HSE06-D3(BJ)": ["stays", "is thinned by heat", "is thinned by heat"], "ωB97M-V": ["stays", "is thinned by heat", "is thinned by heat"]}}, "log10_of_the_precursor's_uptake_on_NH-covered TaN_over_that_on_SiO₂": {"without the inhibitor": {"r²SCAN+rVV10": [1.0, "-0.1 to 1.8", -0.2], "rev-vdW-DF2": ["-3.1 to 2.0", -2.5, -2.1], "optB88-vdW": ["-3.9 to 0.0", -3.8, -3.3], "spread": [4.9, 5.6, 3.1]}}, "at_400_C": {"the inhibitor": "By r²SCAN+rVV10, on NH-covered TaN the inhibitor reacts too slowly to stay, and on SiO₂ it is thinned by heat. On SiO₂ the inhibitor's own barrier is rough, as its top is no saddle. On SiO₂ heat removes a better-held molecule of the layer in very roughly 10^-2 s (C₃H₉OSi* + H* → C₃H₁₀OSi, +2.2 eV), but that uses up the acidic H, and so only thins it. What that leaves can differ from the calculated gap.", "without the inhibitor": "By r²SCAN+rVV10, on NH-covered TaN the precursor is taken up by reacting (N–H* + MoCl₅ → N–MoCl₄* + HCl), at very roughly 10^2 s⁻¹, or at about 10^4 s⁻¹ if the whole molecule, which is held as an ion, perhaps only one to a cell, but leaves within a second, is used up at once. On NH-covered TaN that uptake is an empty site's, but if most sites hold the whole molecule as an ion, they react at about 10^0 s⁻¹. On NH-covered TaN the top is approximate, so the rate is rough. On NH-covered TaN part of that reaction's way has no calculated top, so the rate may be too high. On SiO₂ the precursor is taken up by reacting (O–H* + MoCl₅ → O–MoCl₄* + HCl), at about 10^2 s⁻¹. On SiO₂ that reaction may have an easier way than the one that is given, so the rate may be too low. Its calculated uptake is left undecided between the two by r²SCAN+rVV10, but at least tenfold faster on SiO₂ by rev-vdW-DF2 and optB88-vdW. It's over 1 s⁻¹ on both by r²SCAN+rVV10."}}}